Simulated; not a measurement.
{"formula": "ScTiGa2", "space_group": "P4/mmm", "property": "orbital make-up of the electronic states", "method": {"name": "r²SCAN, with Löwdin's projections of the states", "program": "our DFT code", "known_error": "In our tests on 61 crystals, our DFT code and VASP agreed within 0.05 eV on a centre and 1 point on a share nine times in ten, but another choice of orbitals often changes a share by 10 to 60% of itself, and typically moves a centre by 0.1 eV, or by 0.3 for an early metal's d and 0.7 for a metal's p."}, "notes": ["Our DFT code projects the states on free atoms' orbitals, made orthogonal by Löwdin's method, and our own script averages over energy, so counts and shares are approximate.", "A shell's centre is the mean energy of the middle 80% of its filled states, over all its element's atoms, and its marks are the means around their 10% and 90% points. Its count includes its share of the bonds, so a formally empty shell has one too.", "Energies are from the Fermi level, and states are counted down to −17 eV. A shell may have gaps between its marks, so its centre is a mean and needn't be a level. Weight in a distant band can pull a mark far out, and the centre too.", "Densities of states are of both spins, and are converged to about 5%, except beside narrow peaks and in dips. Those at the Fermi level are averaged over about 0.1 eV, so beside a steep edge they take in its tail.", "The rest of the states lies in shells that aren't named, such as most elements' outer s, or in no orbital, as between the atoms. Most metals' empty p shells aren't projected on, so their neighbours' counts and shares take in part of that weight.", "The d shell of Sc is wide enough to take in part of the neighbours' states, so its weight in the filled states and at the Fermi level can be too high.", "The remaining notes are on the crystal's structure and ground state.", "r²SCAN can give a metal moments that are too large, or that the real one lacks, and can choose the wrong order."], "values": {"filled_shells": {"Sc 3d": {"electrons_per_atom": 2.0, "centre_eV": -1.9, "lower_mark_eV": -5.6, "upper_mark_eV": -0.4}, "Ti 3d": {"electrons_per_atom": 2.9, "centre_eV": -1.52, "lower_mark_eV": -4.1, "upper_mark_eV": -0.3}, "Ga 4s": {"electrons_per_atom": 1.1, "centre_eV": -6.67, "lower_mark_eV": -9.0, "upper_mark_eV": -3.3}, "Ga 4p": {"electrons_per_atom": 2.4, "centre_eV": -2.85, "lower_mark_eV": -7.0, "upper_mark_eV": -0.9}}, "states_at_the_fermi_level_per_eV_per_atom": 0.36, "mean_states_per_eV_per_atom_in_ranges_from_the_fermi_level": {"−1.5 to 0 eV": 0.6, "−0.3 to 0 eV": 0.49, "0 to 0.3 eV": 0.3, "0 to 1.5 eV": 0.68}, "shares_at_the_fermi_level_percent": {"Ti 3d": 38, "Sc 3d": 31, "Ga 4p": 23, "Ga 4s": 3, "the rest": 4}, "states_at_the_fermi_level_per_eV_per_atom_of_its_element": {"Sc 3d": 0.45, "Ti 3d": 0.55, "Ga 4s": 0.025, "Ga 4p": 0.16}}, "structure": {"cell": {"a": 4.094, "c": 4.1}, "sites": [["Sc", "1a", 0, 0, 0], ["Ti", "1c", 0.5, 0.5, 0], ["Ga", "2e", 0, 0.5, 0.5]], "relaxed_in": "r²SCAN", "starting_structure": "a calculated one from the Alexandria database"}, "ground_state": {"method": "r²SCAN", "program": "our DFT code", "energy_above_hull_meV_per_atom": 48, "magnetic_order": "antiferromagnetic"}, "notes_on_the_results": {"notes": ["Within 1.5 eV of the Fermi level the density of states, per eV and atom and averaged over about 0.1 eV, is highest (1.11) at +1.40 eV. Within 1.5 eV of the Fermi level it is lowest (0.25) at +0.40 eV."]}, "run_times": {"this_property": ["Our DFT code, r²SCAN single point with density of states (8 atoms, 405 k-points, 2,048-point k-mesh for the density of states, spin-polarised): 17 s on 16 vCPUs (AMD EPYC)."]}}